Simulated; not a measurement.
{"material": "amorphous Si₇₆H₂₄ at 2.129 g/cm³", "family": "covalent amorphous films", "design": {"base": "Si", "second": "H", "second_percent": 24, "third": null, "third_percent": 0, "fourth": null, "fourth_percent": 0, "packing": 96}, "nominal_atomic_percent": {"H": 24.0, "Si": 76.0}, "method": "Learned potentials (NEPs) cooled 6 melts of about 118 atoms (starting temperature 1900 to 2200 K) at 4.6 to 290 K/ps, at the design's density. Of several coolings of each, the amorphous one of lowest energy was annealed by the learned potential PET-MAD. The amorphous ones were 6 from NEP89. r²SCAN+rVV10 then relaxed each glass's atoms at 0 K. Springs hindered gas molecules from forming while it was hot, and where there is Si they also hinder any O from bonding to C or H. The density is an input. So fast a quench leaves far more dangling bonds than a real film has, and the composition may really crystallise or unmix. VASP then calculated the cells in r²SCAN+rVV10 at one k-point, without spin. A cell counts as relaxed if no force is over 0.15 eV/Å. A learned potential proposes how the ions follow a strain or a field, and directions in which it slides are pinned. That can leave one cell's modulus a fifth too high. The moduli are Voigt's averages, an upper bound. Neighbours are counted within 0.4 Å of the sum of their covalent radii but not across four-membered rings, and their means are over the atoms other than hydrogen. The mean bond length averages each kind of bond's median, and leaves out bonds to hydrogen. The formation energy is from the elements' crystals and molecules, whose runs had their own cutoff and k-meshes, with no correction. The electrons' responses are plain r²SCAN's. The spectrum is of independent electrons on a finer mesh, with the empty bands raised by HSE06's shift. The index is at 633 nm, from ε∞ in a finite field, with that spectrum's dispersion. A defect's absorption can pull a cell's index below √ε∞.", "check_against_measurements": {"summary": "Against measurements on deposited films, at their measured densities, this method's mean error, and its root-mean-square error in a change, were: Young's modulus 15% high and 31% (9 cases, and 4 with no value); index 31% high and 76% (10 cases, and 7 with no value); dielectric constant κ 4% low and 23% (13 cases, and 1 with no value). Over amorphous materials of all sorts, they were 1% high and 2% for 50 bond lengths, and 1% high and 13% for 53 coordination numbers. The index did no better than predicting no change. No formation energy or thermal conductivity was compared.", "properties": {"Young's modulus": {"bar": "missed, with an error in a change of 31%, against a bar of 22% and 143% for predicting no change", "least_change_taken_as_resolved": "37%"}, "dielectric constant κ": {"bar": "missed, with an error in a change of 23%, against a bar of 15% and 40% for predicting no change", "least_change_taken_as_resolved": "27%"}, "mean bond length": {"bar": "missed, with an error in a change of 2.7% among films, against a bar of 2% and 22% for predicting no change", "least_change_taken_as_resolved": "4%"}, "mean coordination number": {"bar": "missed, with an error in a change of 13% (15% among films), against a bar of 10% and 69% for predicting no change", "least_change_taken_as_resolved": "17%"}}, "failed": {"refractive index": "an error in a change of 76%, against a bar of 3.5% and 18% for predicting no change"}}, "density_g_per_cm3": {"mean": 2.129, "standard_error": 0.0, "cells": 6}, "youngs_modulus_gpa": {"mean": 89.46, "standard_error": 0.899, "cells": 6}, "refractive_index": {"mean": 3.73, "standard_error": 0.055, "cells": 3}, "static_dielectric_constant": {"mean": 13.012, "standard_error": 0.478, "cells": 3}, "mean_coordination": {"mean": 4.0, "standard_error": 0.006, "cells": 6}, "mean_bond_length_angstrom": {"mean": 2.348, "standard_error": 0.002, "cells": 6}, "formation_energy_ev_per_atom": {"mean": 0.228, "standard_error": 0.007, "cells": 6}, "pressure_gpa": {"mean": 1.209, "standard_error": 0.189, "cells": 6}, "reuss_lower_bound_on_youngs_modulus_gpa": 87.489, "neighbours": {"H": {"Si": {"number": 1.024, "median_distance_angstrom": 1.494}}, "Si": {"H": {"number": 0.323, "median_distance_angstrom": 1.494}, "Si": {"number": 3.677, "median_distance_angstrom": 2.348}}}, "notes_on_the_results": {"remarks": ["Cell 2 gave no response to a field. Its gap in r²SCAN is under 0.25 eV, which is too narrow for a finite field.", "HSE06's highest filled and lowest empty levels at Γ, which may be a defect's, lie 0.89, 0.35, 0.69, 1.00 eV apart in the cells. It puts the six levels on each side of the gap 0.38 eV further apart, on average, than r²SCAN does.", "The cells' own indices are 3.626, 3.750, 3.814.", "These cells' mean spectrum absorbs at the index's wavelength (α is about 100,000 cm⁻¹), so that figure is the real part."]}, "run_times": ["melt and quenches on learned NEPs in LAMMPS, and an anneal on PET-MAD-S 1.6, 6 runs (117 to 123 atoms): 2,777 to 6,977 s each on 4 vCPUs (AMD EPYC, Intel Xeon).", "r²SCAN+rVV10 relaxation in VASP, 6 runs (117 to 123 atoms): 360 to 848 s each on 16 vCPUs (AMD EPYC, Intel Xeon).", "r²SCAN response to a field in VASP, 3 runs (117 atoms): 758 to 1,471 s each on 16 vCPUs (AMD EPYC).", "r²SCAN+rVV10 force constants in VASP, 3 runs (117 atoms): 397 to 498 s each on 16 vCPUs (AMD EPYC).", "r²SCAN+rVV10 elastic constants in VASP, 6 runs (117 to 123 atoms): 629 to 1,508 s each on 16 vCPUs (AMD EPYC, Intel Xeon).", "HSE06 levels in VASP, 4 runs (117 atoms): 71 to 104 s each on 16 vCPUs (AMD EPYC).", "r²SCAN optical spectrum in VASP, 4 runs (117 atoms): 164 to 362 s each on 16 vCPUs (AMD EPYC, Intel Xeon).", "r²SCAN response to a field in VASP, with no result: 73 s on 16 vCPUs (AMD EPYC)."]}